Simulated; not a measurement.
{"formula": "Ni3VTe2Se2", "space_group": "Cmm2", "property": "surface energy and work function", "of": {"face": "(3 1 0)", "terminations": ["Se (out of TeSe), with Ni at 0.57 Å, Te (out of TeSe) at 1.15 Å, NiV (out of Ni2V) at 1.81 Å and TeSe at 2.48 Å beneath it as cut", "Ni (out of Ni2V), with Se (out of TeSe) at 0.68 Å, Te (out of TeSe) at 1.83 Å and Ni2V at 2.49 Å beneath it as cut"]}, "method": {"name": "r²SCAN on a slab", "program": "dft", "known_error": "In our r²SCAN tests on four faces of Fe and Ni, work functions were 0.25 to 1.0 eV too low, and Fe's mean surface energy matched measurement; other magnets' are untested."}, "notes": ["The slab was started in the crystal's magnetic order, and no other was tried at the face.", "The surface stress is rough: in our test on one face of a metal, it went from 0.8 to 1.9 N/m with the mesh and the thickness.", "The moments are sizes, for each element's outermost atoms, however deep those lie. Each is within a sphere whose radius is about 0.4 of its atom's shortest bond, so a change in that bond at the face changes the value by that alone.", "The cut isn't flat, but goes round some atoms.", "The cut breaks 4.3 Ni–Se (2.35 Å), 4.3 Ni–Te (2.51 Å) and 4.3 Ni–V (2.79 Å) bonds per nm², for the two new faces together.", "The slab's two sides differ, so its energy and stress are their means, and any pair of numbers is in the order of the terminations.", "The slab is bare and stoichiometric. A learned potential (PET-OMat) chose its cut and starting positions, from which r²SCAN relaxed it, with its middle held. A reconstruction may have been missed, and no other thickness was tried.", "The values leave out spin–orbit coupling.", "The remaining notes are on the crystal's structure and ground state.", "Without a U, r²SCAN can turn an insulating sulfide or selenide with moments into a metal, as r²SCAN did GaV₄S₈ in our tests, though most such metals had no gap in HSE06 either.", "r²SCAN can give a metal moments that are too large, or that the real one lacks, and can choose the wrong order."], "caution": "Some of these results are doubtful; see the notes after them.", "values": {"mean_surface_energy_J_per_m2": 0.51, "work_function_eV": [5.05, 4.93], "mean_tensile_surface_stress_averaged_over_directions_N_per_m": -0.1, "outer_atoms_move_out_from_slab_middle_A": [{"Se": -0.43}, {"Ni": -1.86}], "moment_within_spheres_of_topmost_atoms_μB": [{"Ni": 0.61, "V": 0.06}, {"Ni": 0.51, "V": 0.12}], "their_moment_within_spheres_in_the_crystal_μB": [{"Ni": 0.55, "V": 0.49}, {"Ni": 0.55, "V": 0.49}]}, "structure": {"cell": {"a": 7.87, "b": 7.894, "c": 5.569}, "sites": [["Ni", "2a", 0, 0, 0], ["Ni", "4c", 0.25, 0.25, 0.4735], ["V", "2a", 0, 0, 0.4885], ["Te", "4e", 0, 0.2641, 0.7519], ["Se", "4d", 0.2425, 0, 0.2449]], "relaxed_in": "r²SCAN", "starting_structure": "a calculated one from the Open Quantum Materials Database", "slab": {"atoms": 40, "thickness_A": 12.4, "surface_cell": {"a": 5.57, "b": 12.48, "gamma": 90.0}}}, "ground_state": {"method": "r²SCAN", "program": "dft", "energy_above_hull_meV_per_atom": 74, "magnetic_order": "ferromagnetic"}, "notes_on_the_results": {"notes": ["Relaxing forms new Ni–Ni bonds of 2.29 Å.", "It moves Ni atoms by up to 2.8 Å, so the values are of a face that has rearranged, and may no longer end as it was cut."]}, "run_times": {"this_property": ["The learned potential PET-OMat, first guess at the structure, which DFT may not use (8 atoms): 9 s on 4 vCPUs (AMD EPYC).", "The learned potential PET-OMat, screening and relaxations of candidate slabs, 4 runs (at most 96 atoms): from 58 s (1 face) to 7.5 min (12 faces) on 16 vCPUs (AMD EPYC), summing to 14 min.", "r²SCAN relaxation in a fixed cell, 5 runs (spin-polarised, cell with vacuum): from 56 s (16 atoms, 49 k-points, 4 steps) to 23 min (32 atoms, 28 k-points, 37 steps) on 16 vCPUs (Intel Xeon), summing to 52 min.", "r²SCAN single point, 10 runs (spin-polarised): from 57 s (8 atoms, 1,200 k-points) to 5.3 min (32 atoms, 50 k-points, cell with vacuum) on 16 vCPUs, summing to 30 min.", "Together these used 26 vCPU-hours.", "These runs were for 5 cuts of its faces together."]}}